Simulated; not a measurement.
{"property": "how strain changes a hop's barrier", "host": "θ-Al2O3", "formula": "Al2O3", "defect": "Si on a site of Al paired with a vacancy of Al", "symbol": "Si_Al–v_Al", "method": "Plane-wave PAW DFT, in a supercell of 190 sites with one k-point away from Γ, Gaussian smearing of 0.01 eV and no symmetry, at 0 K and without vibrations, dispersion or spin–orbit coupling. The starts are the lowest form and the highest saddle of the lowest path for long-range travel that a search with elastic bands had found in r²SCAN, without strain and with an older build. That path keeps the vacancy within 5.0 Å of the guest. r²SCAN relaxed the atoms to 0.005 eV/Å without strain, and to 0.01 at each strain of the series. The saddle, to twice those forces, came from a minimum-mode search that tested its curvature and order once but not its ends, and was mostly followed by relaxations across that mode and our own Newton steps along it. HSE06 and PBEsol each moved the atoms again, without strain. Each method has its own lattice and elastic constants, and its cutoff's middle is 570 eV in r²SCAN, 510 eV in HSE06 and 510 eV in PBEsol. Each relaxed cell was searched for lower electronic states. A strained one starts from the unstrained structure and magnetic order, so another form may come lower under strain. Dipoles come from the stress less the perfect supercell's, averaged over the defect's own symmetry. Charged formation energies have Kumagai and Oba's correction, with r²SCAN's static permittivity and its slope in the strain. Their dipoles take the band edge's own slope, in place of the program's estimated offset. A barrier is a plain difference of energies.", "known_error": "This kind missed its check against measurements. The main methods missed five measured migration volumes, all small, by 93% of their mean size on average. Only one was in a host with a gap, germanium, where r²SCAN has the right sign but over twice the size. No saddle's anisotropy was checked. A migration volume can depend on the supercell's size, mostly in oxides and Ge. In r²SCAN a larger supercell changed 13 of 77 migration volumes by over 10% and 0.5 Å³, with a median of 19% among those. Ten of them were among the 32 in oxides, and two among the five in Ge.", "definitions": "Strain and stress are positive in tension. The conventional cell's a lies along x and its b in the plane of x and y, and tensors are listed as xx, yy, zz, yz, xz and xy. The elastic dipole is minus the formation energy's slope in the strain, with the atoms' chemical potentials fixed. The relaxation volume is that energy's slope in the pressure, where 1 Å³ is 6.24 meV/GPa. It's the crystal's change of volume at a fixed number of sites. An atom's listed neighbours are only its nearest, and may leave out bonds that are over about a tenth longer. So these volumes and the series leave out the new site that a vacancy's atom may take elsewhere, which its formation volume and enthalpy would include. A charged defect's values depend on where its electrons go, and have the Fermi level tied to the valence band's top unless they name the conduction band. Where a strain splits either edge, dipoles and slopes take its mean. The barrier is the saddle's energy over the lowest form's, which needn't lie beside it, and leaves out the defect's formation. The migration dipole is the saddle's less the mean over the lowest form's orientations, and a positive migration volume means that pressure raises the barrier. Under biaxial strain the crystal is a film on the named plane with a free face, and under uniaxial stress a bar along the named direction with free sides, both by linear elasticity.", "notes": ["Another saddle on the path lay within 0.15 eV of this one, and could become the highest under strain.", "This charge needn't be the stable one at a given Fermi level.", "The series changes the barrier by more than the margin at which the search met another form and another path's top. No such rival was strained, so at the larger strains this needn't be the barrier to travel.", "Without strain, one such path runs only along one line, or any equivalent one, and the search found none as low that spreads further.", "At a biaxial strain of -2% in r²SCAN, the saddle may have changed its form, as an atom moved 0.31 Å.", "At a biaxial strain of -1% in r²SCAN, the saddle may have changed its form, as an atom moved 0.28 Å and its energy is 20 meV lower than the stresses account for."], "host_crystal": {"space_group": "C2/m", "a_b_c_Å": {"r²SCAN": [11.809, 2.91, 5.621], "HSE06": [11.802, 2.908, 5.615], "PBEsol": [11.814, 2.919, 5.635]}, "β_in_r²SCAN_degrees": 104.1, "volume_per_atom_Å3": {"r²SCAN": 9.37, "HSE06": 9.35, "PBEsol": 9.42}, "bulk_modulus_GPa": {"r²SCAN": 203, "HSE06": 203, "PBEsol": 190}, "elastic_constants_in_r²SCAN_GPa": {"C11": 298, "C12": 123, "C13": 147, "C15": -30, "C22": 428, "C23": 71, "C25": 16, "C33": 444, "C35": 17, "C44": 83, "C46": 23, "C55": 113, "C66": 133}, "band_gap_eV": {"r²SCAN": 5.57, "HSE06": 6.6, "PBEsol": 4.55}, "gap_under_pressure_meV_per_GPa": {"r²SCAN": 44.9, "HSE06": 45.4, "PBEsol": 44.9}}, "lowest_form": {"charge": -2, "net_spin_μB": 0, "structure_in_r²SCAN": {"point_group_within_0.1_Å": "2/m", "in_words": "One Si lies between the sites, with 6 O at 1.74 to 1.84 Å. A site of Al, which in the perfect crystal has 4 neighbours at a mean 1.76 Å, is empty, with 3 O at 1.69 to 1.76 Å and 1 O at 1.96 Å from its middle. A second has the same distances.", "nearest_atoms_Å": ["Si 0.00 0.00 0.00", "O 0.30 1.33 -1.24", "O -0.30 -1.33 1.24", "O -0.30 1.33 1.23", "O 0.30 -1.33 -1.23", "O 1.63 0.00 0.62", "O -1.63 0.00 -0.62", "O 2.74 0.01 -2.49", "O -2.74 -0.01 2.49"]}, "Bader_charges_and_volumes_in_r²SCAN": "Si +3.33 e and 2.6 Å³; the perfect host's Al +2.59 e and 3.3 Å³; the perfect host's O -1.73 e and 13.4 Å³", "elastic_dipole_eV": {"r²SCAN": [5.0, -19.2, 1.7, 0.0, -1.8, 0.0], "HSE06": [5.3, -19.2, 2.1, 0.0, -2.4, 0.0], "PBEsol": [5.3, -17.9, 1.2, 0.0, -1.6, 0.0]}, "relaxation_volume_Å3": {"r²SCAN": -2.7, "HSE06": -2.4, "PBEsol": -2.4}, "relaxation_volume_with_the_Fermi_level_at_the_conduction_band_Å3": {"r²SCAN": -17.0, "HSE06": -17.0, "PBEsol": -16.8}}, "saddle": {"charge": -2, "net_spin_μB": 0, "structure_in_r²SCAN": {"point_group_within_0.1_Å": "1", "in_words": "One Si lies between the sites, with 3 O at 1.55 to 1.68 Å. A site of Al, which in the perfect crystal has 4 neighbours at a mean 1.76 Å, is empty, with 4 O at 1.78 to 1.96 Å from its middle. A site of Al, which in the perfect crystal has 4 neighbours at a mean 1.76 Å, is empty, with 4 O at 1.63 to 1.79 Å from its middle. The host's other largest moves are O by 0.32 Å.", "nearest_atoms_Å": ["Si 0.21 -0.40 0.14", "O -1.15 0.15 -0.35", "O 1.14 -1.03 -1.10", "O 0.34 -1.18 1.58", "O 0.38 1.43 1.63", "O -1.12 -2.71 -0.36", "O -1.17 3.17 -0.40", "O 1.29 1.67 -1.43"]}, "Bader_charges_and_volumes_in_r²SCAN": "Si +3.23 e and 3.6 Å³", "elastic_dipole_eV": {"r²SCAN": [1.1, -2.4, -5.0, -1.1, 0.1, 2.6], "HSE06": [1.2, -2.1, -4.5, -1.1, -0.3, 2.7], "PBEsol": [-4.4, -4.3, -2.6, -0.6, -1.5, 0.3]}, "relaxation_volume_Å3": {"r²SCAN": -1.2, "HSE06": -1.0, "PBEsol": -3.4}, "relaxation_volume_with_the_Fermi_level_at_the_conduction_band_Å3": {"r²SCAN": -15.6, "HSE06": -15.6, "PBEsol": -17.7}}, "hop": {"largest_moves_between_its_ends": "Si by (0.4, 1.1, 0.3) Å", "barrier_eV": {"r²SCAN": 3.33, "HSE06": 3.53, "PBEsol": 3.29}, "migration_dipole_eV": {"r²SCAN": [-3.8, 16.7, -6.7, -1.1, 1.9, 2.6], "HSE06": [-4.1, 17.1, -6.6, -1.1, 2.1, 2.7], "PBEsol": [-9.7, 13.6, -3.8, -0.6, 0.1, 0.3]}, "migration_volume_Å3": {"r²SCAN": 1.4, "HSE06": 1.4, "PBEsol": -1.0}, "slopes_of_the_barrier": {"meV_per_%_of_biaxial_strain": {"(0 0 1)": {"r²SCAN": -166, "HSE06": -169, "PBEsol": -61}}, "meV_per_%_of_strain_under_uniaxial_stress": {"[1 0 0]": {"r²SCAN": 53, "HSE06": 56, "PBEsol": 116}}}, "classical_rates_with_an_assumed_prefactor_of_1e13_per_s": {"at_400_°C": {"log10_of_hops_per_s": {"r²SCAN": -12.0, "HSE06": -13.4, "PBEsol": -11.6}, "factor_at_1_GPa_of_pressure": {"r²SCAN": 0.86, "HSE06": 0.86, "PBEsol": 1.1}, "range_of_the_methods_in_decades": 1.8}}}, "agreement_of_the_methods": "Each of the defect's volumes and slopes has 3 methods. Of the 7 that aren't close to zero, they differ on the sign of 1 (the migration volume), and their range is a median 54% of the largest size.", "series_in_r²SCAN": {"hydrostatic_pressure": {"volume_change_%": [-1.5, 0.0, 1.5], "pressure_GPa": [3.14, 0.0, -2.97], "lowest_form": {"mean_distance_from_Si_to_its_6_nearest_O_Å": [1.8, 1.807, 1.813], "mean_distance_from_an_empty_site_of_Al_to_its_neighbours_Å": [1.762, 1.777, 1.793]}, "saddle": {"mean_distance_from_Si_to_its_3_nearest_O_Å": [1.627, 1.622, 1.621], "mean_distance_from_an_empty_site_of_Al_to_its_neighbours_Å": [1.789, 1.798, 1.813]}, "barrier_eV": [3.348, 3.334, 3.3]}, "biaxial_strain_on_(0 0 1)": {"strain_%": [-2.0, -1.0, 0.0, 1.0, 2.0], "stress_GPa": [-8.51, -4.3, 0.0, 4.27, 8.45], "volume_change_per_unit_strain": 1.5, "lowest_form": {"mean_distance_from_Si_to_its_6_nearest_O_Å": [1.792, 1.799, 1.807, 1.814, 1.822], "mean_distance_from_an_empty_site_of_Al_to_its_neighbours_Å": [1.755, 1.766, 1.777, 1.79, 1.804]}, "saddle": {"mean_distance_from_Si_to_its_3_nearest_O_Å": [1.644, 1.635, 1.622, 1.614, 1.61], "mean_distance_from_an_empty_site_of_Al_to_its_neighbours_Å": [1.785, 1.794, 1.798, 1.814, 1.833]}, "barrier_eV": [3.436, 3.417, 3.334, 3.152, 2.954]}, "uniaxial_stress_along_[1 0 0]": {"strain_%": [-1.0, 0.0, 1.0], "stress_GPa": [-2.09, 0.0, 2.14], "volume_change_per_unit_strain": 0.45, "lowest_form": {"mean_distance_from_Si_to_its_6_nearest_O_Å": [1.807, 1.807, 1.807], "mean_distance_from_an_empty_site_of_Al_to_its_neighbours_Å": [1.774, 1.777, 1.781]}, "saddle": {"mean_distance_from_Si_to_its_3_nearest_O_Å": [1.632, 1.622, 1.619], "mean_distance_from_an_empty_site_of_Al_to_its_neighbours_Å": [1.807, 1.798, 1.802]}, "barrier_eV": [3.221, 3.334, 3.384]}}, "run_times": ["r²SCAN relaxation and search for lower states of the perfect supercell, in the DFT code (190 atoms): 121 s on 8 vCPUs (AMD EPYC).", "r²SCAN relaxation and search for lower states, in the DFT code (189 atoms): 108 s on 8 vCPUs (AMD EPYC).", "r²SCAN relaxations and searches for lower states under strain of the perfect supercell, in the DFT code, 3 runs (190 atoms): 175 to 450 s each on 8 vCPUs (AMD EPYC).", "r²SCAN relaxations and searches for lower states under strain, in the DFT code (189 atoms): 947 s on 8 vCPUs (AMD EPYC).", "r²SCAN saddle search and search for lower states, in the DFT code (189 atoms): 387 s on 8 vCPUs (AMD EPYC).", "r²SCAN saddle searches and searches for lower states under strain, in the DFT code (189 atoms): 2,257 s on 8 vCPUs (AMD EPYC).", "HSE06 relaxation and search for lower states of the perfect supercell, in the DFT code (190 atoms): 25 s on one H200.", "HSE06 relaxation and search for lower states, in the DFT code (189 atoms): 5,167 s on 8 vCPUs (Intel Xeon).", "HSE06 saddle search and search for lower states, in the DFT code (189 atoms): 5,782 s on 8 vCPUs (Intel Xeon).", "PBEsol relaxation and search for lower states of the perfect supercell, in the DFT code (190 atoms): 55 s on 8 vCPUs (AMD EPYC).", "PBEsol relaxation and search for lower states, in the DFT code (189 atoms): 80 s on 8 vCPUs (AMD EPYC).", "PBEsol saddle search and search for lower states, in the DFT code (189 atoms): 1,420 s on 8 vCPUs (Intel Xeon)."]}